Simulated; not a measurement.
{"formula": "Mo2RuB2", "space_group": "Pnnm", "property": "dilute substitutional solute", "of": {"solute": "Sc"}, "method": {"name": "r²SCAN supercell, relaxed in a fixed cell and corrected for its strain", "program": "dft", "known_error": "In pure non-magnetic metals, plain r²SCAN missed 22 measured heats of solution by 0.13 eV on average and up to 0.5, 32 changes of volume by 0.6 Å³ and up to 3.8, with transition metals' the worst, and 18 bindings with a vacancy by 0.07 eV and up to 0.2, and all three heats at saturation were 0.3 to 0.7 eV too high; no compound was checked."}, "notes": ["One atom of Sc took the place of one of Mo or Ru or B in a supercell of 80 atoms that repeats every 9.7 Å, and the atoms were relaxed in the fixed cell. Each of five unlike sites was calculated.", "An element's sites are numbered in the order in which the structure lists them."], "values": {"replaces": "Mo", "site": ["Mo", "4g", 0.3075, 0.8693, 0], "heat_of_solution_from_its_element_eV": -1.52, "chemical_potential_of_the_replaced_atom_for_that_heat_from_its_element_eV": -0.34, "heat_of_solution_at_saturation_eV": 0.75, "change_of_volume_Å3_per_solute_atom": 2.8}, "structure": {"cell": {"a": 7.473, "b": 9.578, "c": 3.077}, "sites": [["Mo", "4g", 0.0775, 0.1389, 0], ["Mo", "4g", 0.3075, 0.8693, 0], ["Ru", "4g", 0.1187, 0.6069, 0], ["B", "4g", 0.3788, 0.2662, 0], ["B", "4g", 0.3857, 0.46, 0]], "relaxed_in": "r²SCAN", "starting_structure": "a calculated one from the Materials Project"}, "ground_state": {"method": "r²SCAN", "program": "dft", "energy_above_hull_meV_per_atom": 15, "magnetic_order": "none"}, "notes_on_the_results": {"notes": ["Its heat of solution on Mo2 is −1.52 eV, counted from hcp Sc (space group P6_3/mmc, ferromagnetic in r²SCAN, unlike the real metal; the moments lower that metal by about 40 meV per Sc atom), so dissolving it gives off heat. That is for the growth of the host that favours the solute most, with a chemical potential, counted from the element at 0 K, of −0.34 eV for Mo, in equilibrium with elemental Ru, solid MoB from the Materials Project and solid RuB (structure by analogy). The heat would be −1.19 eV on Mo1, −0.24 eV on Ru, 3.91 eV on B1 and 4.84 eV on B2, in the growth that favours each. So those differences needn't be site preferences. The Sc prefers the site of Mo2 to that of Ru by 1.28 eV where the host is grown poorest in Mo or Ru, and the site of Mo2 to that of Ru by 1.22 eV where it is poorest in B. At saturation the heat on Mo2 is 0.75 eV, with chemical potentials, counted from the elements at 0 K, of −2.22 eV for Sc and −0.28 eV for Mo, in equilibrium with elemental Ru, solid MoB from the Materials Project, solid MoRu₇ from our own calculations and solid Sc₂Ru₅B₄ from the Materials Project. That heat depends on how stable solid MoRu₇ really is, for which only a predicted structure was used. The higher the heat at saturation, the less dissolves.", "With the Sc on Mo2, relaxing moves the nearest atoms: 5 B by 0.01 Å inwards on average. The Sc ends 0.24 Å off the site, and as nearest neighbours has 5 B at 2.40 to 2.56 Å and 4 Ru at 2.73 Å. By the cell's stress and the host's bulk modulus, each atom of Sc would swell the crystal by 2.8 Å³, or 25% of a mean atom's volume. The Sc has next to no moment.", "On Mo1 the Sc would change the volume by +2.2 Å³, and has 7 B at 2.37 to 2.48 Å, 2 Ru at 2.69 Å and 2 Mo at 2.81 Å. On Ru it would change the volume by +4.6 Å³, and has 3 B at 2.33 to 2.43 Å, 1 Ru at 2.65 Å and 2 Mo at 2.76 Å. On B1 it would change the volume by +14.4 Å³, and has 2 Ru at 2.32 Å, 1 B at 2.35 Å and 6 Mo at 2.55 to 2.63 Å. On B2 it would change the volume by +15.2 Å³, and has 2 B at 2.30 to 2.35 Å, 1 Ru at 2.32 Å and 6 Mo at 2.43 to 2.63 Å.", "No site between the atoms was calculated. Each cell was relaxed again after the Sc had been pushed 0.3 Å off its place, so that no symmetry could hold it. That gained no more than 0.02 eV. A lower form may still have been missed. Zero-point motion and the entropy of vibrations are left out."]}, "run_times": {"this_property": ["Choice of a supercell: 2 s on 16 vCPUs (AMD EPYC).", "r²SCAN single point, 13 runs: from 19 s (20 atoms, 756 k-points) to 3.5 min (80 atoms, 189 k-points) on 16 vCPUs, summing to 21 min.", "r²SCAN relaxation in a fixed cell, 15 runs (80 atoms, 3×3×3 k-mesh): from 48 s (5 steps) to 2.1 min (6 steps) on 16 vCPUs, summing to 21 min.", "Together these used 11 vCPU-hours.", "Its runs, timed or not, include those on the perfect crystal, but not any shared ones behind its elements' energies and its competing phases."]}}